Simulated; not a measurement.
{"formula": "Sn3SeS2", "space_group": "P-3m1", "property": "Seebeck coefficient against doping and temperature", "of": {"carriers": "holes"}, "method": {"name": "Boltzmann equation at a constant relaxation time, on r²SCAN's bands with spin–orbit coupling and without rVV10", "program": "The DFT code and BoltzTraP2 26.3.1", "known_error": "In our tests on 18 doped crystals with gaps under 1 eV in r²SCAN, it missed 76 measured coefficients by 24 μV/K in the median, and nine in ten by under 100. Our checks add no k-points between the lines that a note describes, so a value can occasionally be off by several times what they show, above all where many bands cross near an edge, as in a supercell."}, "notes": ["Each mass is that of one parabolic band with as many holes and the same conductivity or Seebeck coefficient. Those are of the holes alone, and count the undoped crystal's own among them.", "The values without an axis are for grains of all orientations side by side.", "While one sign of carrier conducts, the coefficient depends on how the relaxation time changes with energy, and not on its length. The second set of values has scattering in proportion to the density of states, which in doped crystals missed measurements by more, nearly always falling short, and sometimes had the wrong sign.", "Doping only moves the Fermi level in the static crystal's bands, which is crude at 10²¹ per cm³. Phonon drag and polarons are left out, and whether the crystal can be so doped or so heated isn't calculated.", "The remaining notes are on the crystal's structure and ground state.", "The ground state's two gaps alone don't show whether spin–orbit coupling has inverted the bands."], "caution": "Some of these results are doubtful; see the notes after them.", "values": {"net_doping_per_cm3": [1e+18, 1e+19, 1e+20, 1e+21], "seebeck_coefficient_microvolt_per_K": {"300 K": [null, 251, 90, 42], "600 K": [-26, 46, 148, 74], "900 K": [-15, 6, 136, 99]}, "seebeck_coefficient_with_scattering_by_density_of_states_microvolt_per_K": {"300 K": [null, 224, 70, -1], "600 K": [null, null, 111, 11], "900 K": [5, 19, 93, 27]}, "seebeck_coefficient_by_axis_microvolt_per_K": {"a": {"300 K": [null, 250, 89, 42], "600 K": [-23, 49, 148, 74], "900 K": [-13, 8, 137, 99]}, "c": {"300 K": [null, 254, 91, 42], "600 K": [null, null, 149, 74], "900 K": [-18, 3, 135, 100]}}, "conductivity_over_relaxation_time_1e18_per_ohm_m_s": {"300 K": [null, 2.3, 18, 130], "600 K": [5.6, 5.8, 17, 120], "900 K": [14, 14, 20, 120]}, "conductivity_over_relaxation_time_by_axis_1e18_per_ohm_m_s": {"a": {"300 K": [0.62, 2.4, 18, 130], "600 K": [5.6, 5.8, 17, 120], "900 K": [14, 14, 20, 120]}, "c": {"300 K": [null, 2.3, 18, 120], "600 K": [null, null, 17, 120], "900 K": [14, 14, 20, 120]}}, "undoped_seebeck_coefficient_microvolt_per_K": {"300 K": null, "600 K": -35, "900 K": -17}, "undoped_seebeck_coefficient_with_scattering_by_density_of_states_microvolt_per_K": {"300 K": -27, "600 K": null, "900 K": 3}, "undoped_seebeck_coefficient_by_axis_microvolt_per_K": {"a": {"300 K": null, "600 K": -31, "900 K": -15}, "c": {"300 K": null, "600 K": null, "900 K": -20}}, "undoped_conductivity_over_relaxation_time_1e18_per_ohm_m_s": {"300 K": null, "600 K": 5.7, "900 K": 14}, "undoped_conductivity_over_relaxation_time_by_axis_1e18_per_ohm_m_s": {"a": {"300 K": 0.59, "600 K": 5.6, "900 K": 14}, "c": {"300 K": null, "600 K": null, "900 K": 14}}, "undoped_carriers_of_each_sign_per_cm3": {"300 K": 1.1e+18, "600 K": 1.4e+19, "900 K": 4.2e+19}, "fermi_level_below_the_valence_band_top_eV": {"300 K": [-0.07, -0.02, 0.07, 0.37], "600 K": [-0.07, -0.06, 0.05, 0.35], "900 K": [-0.07, -0.06, 0.02, 0.33]}, "conductivity_mass_in_electron_masses": {"300 K": [null, 0.12, 0.15, 0.23], "600 K": [0.15, 0.15, 0.17, 0.23], "900 K": [0.18, 0.18, 0.19, 0.23]}, "seebeck_mass_in_electron_masses": {"300 K": [null, 0.77, 0.68, 1.4], "600 K": [0.73, 0.73, 0.73, 1.3], "900 K": [0.8, 0.8, 0.82, 1.2]}, "highest_power_factor_over_relaxation_time_1e10_W_per_m_K2_s": {"300 K": null, "600 K": 67, "900 K": 120}, "doping_at_that_power_factor_per_cm3": {"300 K": null, "600 K": 1e+21, "900 K": 1e+21}, "seebeck_coefficient_at_that_power_factor_microvolt_per_K": {"300 K": null, "600 K": 74, "900 K": 99}, "with_a_coefficient_of_at_least_100_microvolt_per_K": {"highest_power_factor_over_relaxation_time_1e10_W_per_m_K2_s": {"300 K": null, "600 K": 42, "900 K": 120}, "doping_at_that_power_factor_per_cm3": {"300 K": null, "600 K": 3e+20, "900 K": 1e+21}, "seebeck_coefficient_at_that_power_factor_microvolt_per_K": {"300 K": null, "600 K": 101, "900 K": 101}}, "gap_of_these_bands_eV": 0.16}, "structure": {"cell": {"a": 4.134, "c": 10.132}, "sites": [["Sn", "1a", 0, 0, 0], ["Sn", "2d", "1/3", "2/3", 0.3244], ["Se", "1b", 0, 0, 0.5], ["S", "2d", "1/3", "2/3", 0.8379]], "relaxed_in": "r²SCAN+rVV10", "starting_structure": "a calculated one from the Open Quantum Materials Database"}, "ground_state": {"method": "r²SCAN+rVV10", "program": "dft", "energy_above_hull_meV_per_atom": 77, "magnetic_order": "none"}, "notes_on_the_results": {"notes": ["The undoped crystal's own electrons and holes change the coefficient by 10 μV/K or more up to 10¹⁹ per cm³ at 300 K, up to 10²⁰ at 600 K and up to 10²⁰ at 900 K, and the second set's often at heavier doping and lower temperature too. Those values, of which some even have their sign reversed, hang on the gap, and on giving electrons and holes the same relaxation time. r²SCAN usually makes a gap too narrow. HSE06 gives these bands a gap of 0.16 eV.", "The bands have a gap of 0.16 eV, against a gap or overlap of under 0.05 eV without spin–orbit coupling.", "Within 0.3 eV of their top, the valence bands have maxima at a point near k = (0, 0.05, 0.47) (one valley) and at a point near k = (0.47, 0, 0.39) (3 valleys, 0.01 eV lower). Here k is in the reciprocal axes of the conventional cell. Valleys with a barrier of under 15 meV between them count as one. Where two bands cross, the interpolation can make the crossing look like a valley.", "The sums count the calculated bands' states within 1.2 eV of the band edges, with BoltzTraP2's limit on the Fermi function's argument (fd._FD_XMAX) set to 60. For the second set, our script finds the mean squared velocity at each energy in bins of 0.005 meV, on up to eight randomly shifted k-meshes.", "BoltzTraP2 interpolated the bands from 2,121 k-points that symmetry leaves distinct, and misses further points near the edges by about 1 meV. The crystal's lattice planes lie up to 10.1 Å apart, so each k-point near a band edge was put on a line of 12 across the zone, at right angles to those planes. As a check, the sums were repeated with lines of half as many, and with a Fourier series that is smoother from one line to the next, and on a coarser mesh of the interpolated bands, each time with other random shifts. That changes the given tables of Seebeck coefficients and conductivities by 5% or less, with a coefficient's size taken as at least 86 μV/K and at most 500. Any that it changes by over 5%, or doesn't give, is null, as is an axis's coefficient wherever its conductivity is. So is any mass or power factor that rests on one, or itself changes by over 10%, or whose best doping isn't settled.", "If the real crystal has a gap, even HSE06 may leave it too narrow or closed, since the structure was relaxed without one, which can move the bonds that set it.", "The undoped values hang on the gap, and the coefficient above all on the assumption that electrons and holes have the same relaxation time. At 900 K the two sets disagree even in its sign, so the bands alone don't settle it.", "The highest power factor is sought among the dopings of 10¹⁷ to 10²¹ per cm³ that give the coefficient the carriers' own sign, and leave the Fermi level within 0.5 eV of the gap. At 600 and 900 K it is still rising at one of those limits. At 600 and 900 K its coefficient is under 100 μV/K in size, so the carriers' own conduction of heat would leave a poor thermoelectric.", "The remaining notes are on the crystal's structure and ground state.", "The ground state's bands, in r²SCAN+rVV10, touch or overlap only slightly, and that functional can close a real gap."]}, "run_times": {"this_property": ["r²SCAN single point, 2 runs (6 atoms): 6 s (72 k-points) and 8 s (243 k-points) on 4 vCPUs (Intel Xeon).", "r²SCAN single point with band energies, 5 runs (6 atoms, 144 k-points): from 10 s (bands at 68 k-points) to 12 s (bands at 103 k-points) on 4 vCPUs (Intel Xeon), summing to 53 s.", "r²SCAN single point with band energies (6 atoms, 144 k-points, bands at 556 k-points): 18 s on 16 vCPUs (Intel Xeon).", "r²SCAN+SOC single point with band energies, 4 runs (6 atoms, 144 k-points): from 7 s (bands at 31 k-points) to 16 s (bands at 264 k-points) on 16 vCPUs (AMD EPYC), summing to 49 s.", "r²SCAN+SOC single point with band energies, 6 runs (6 atoms, 144 k-points): from 1.9 min to 3.2 min (both of those: bands at 244 k-points) on 4 vCPUs (Intel Xeon), summing to 15 min.", "BoltzTraP2, band interpolation and Boltzmann transport, 4 runs (6 atoms, 5 bands): from 42 s to 1.8 min (both of those: 2,121 irreducible k-points) on 4 vCPUs (AMD EPYC), summing to 4.8 min.", "BoltzTraP2, band interpolation and search for valleys (6 atoms, 5 bands, 664 irreducible k-points): 15 s on 4 vCPUs (AMD EPYC).", "Together these used 1.7 vCPU-hours."]}}